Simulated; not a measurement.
{"formula": "HgZnS2", "space_group": "Pmc2_1", "property": "surface energy and band edges", "of": {"face": "(0 1 0)", "termination": "HgS, with Zn at 1.12 Å beneath it as cut"}, "method": {"name": "r²SCAN on a slab, with HSE06 for the band edges that are marked so", "program": "dft", "known_error": "In our tests on ten faces, ionisation energies were on average 0.4 eV off in HSE06 and 0.8 in r²SCAN, and up to 1.1 and 1.7 too low (MgO), and seven faces' affinities 0.3 and 0.4 eV off on average, and up to 0.9 and 1.2; the surface energy is untested."}, "notes": ["The cut breaks 7.7 Hg–S (2.57 Å) bonds per nm², for the two new faces together.", "The slab is bare and stoichiometric. A learned potential (PET-OMat) chose its cut and starting positions, from which r²SCAN relaxed it, with its middle held. A reconstruction may have been missed.", "The values leave out spin–orbit coupling."], "caution": "The crystal's structure or ground state is in some doubt; see the notes after the results.", "values": {"surface_energy_J_per_m2": 0.26, "ionisation_energy_eV": 5.92, "electron_affinity_eV": 4.95, "ionisation_energy_hse06_eV": 6.31, "electron_affinity_hse06_eV": 4.71, "gap_at_face_eV": 0.98, "tensile_surface_stress_averaged_over_directions_N_per_m": 0.2, "outer_atoms_move_out_from_slab_middle_A": {"S": 0.17, "Hg": -0.55}}, "structure": {"cell": {"a": 3.951, "b": 6.954, "c": 6.565}, "sites": [["Hg", "2a", 0, 0.1729, 0], ["Zn", "2b", 0.5, 0.3378, 0.4914], ["S", "2a", 0, 0.1808, 0.3885], ["S", "2b", 0.5, 0.3565, 0.847]], "relaxed_in": "r²SCAN", "starting_structure": "a calculated one from the Alexandria database", "slab": {"atoms": 24, "thickness_A": 20.9, "surface_cell": {"a": 3.95, "b": 6.57, "gamma": 90.0}}}, "ground_state": {"method": "r²SCAN", "program": "dft", "energy_above_hull_meV_per_atom": 29, "magnetic_order": "none"}, "notes_on_the_results": {"notes": ["The remaining notes are on the crystal's structure and ground state.", "Without spin–orbit coupling, a narrow gap in r²SCAN of a compound of Sb, Te, Hg or Tl can be too wide as well as too narrow."]}, "run_times": {"this_property": ["The learned potential PET-OMat, first guess at the structure, which DFT may not use (8 atoms): 8 s on 4 vCPUs (AMD EPYC).", "The learned potential PET-OMat, screening and relaxations of candidate slabs, 3 runs (at most 128 atoms): from 41 s (1 face) to 3.9 min (13 faces) on 16 vCPUs, summing to 5.6 min.", "r²SCAN relaxation in a fixed cell, 6 runs (cell with vacuum): from 9 s (16 atoms, 24 k-points, 5 steps) to 1.9 min (40 atoms, 16 k-points, 5 steps) on 16 vCPUs, summing to 3.5 min.", "r²SCAN single point, 8 runs: from 12 s (16 atoms, 15 k-points, cell with vacuum) to 64 s (16 atoms, 40 k-points, cell with vacuum) on 4 vCPUs (Intel Xeon), summing to 4.7 min.", "r²SCAN single point, 5 runs (cell with vacuum): from 16 s (24 atoms, 25 k-points) to 23 s (40 atoms, 25 k-points) on 16 vCPUs, summing to 1.7 min.", "r²SCAN single point with band energies, 3 runs (cell with vacuum): from 23 s (24 atoms, 40 k-points, bands at 26 k-points) to 75 s (40 atoms, 25 k-points, bands at 16 k-points) on 16 vCPUs, summing to 2.2 min.", "r²SCAN single point with band energies (8 atoms, 108 k-points, bands at 1 k-point): 19 s on 4 vCPUs (Intel Xeon).", "HSE06 single point, 4 runs: from 15 s (8 atoms, 108 k-points) to 56 s (24 atoms, 9 k-points, cell with vacuum) on 16 vCPUs, summing to 2.3 min.", "Together these used 4.4 vCPU-hours.", "These runs were for 3 cuts of its faces together."]}}